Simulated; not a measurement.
{"formula": "YNbON2", "space_group": "Pmc2_1", "property": "band gap", "method": {"name": "HSE06, without phonons or spin–orbit coupling, but for the values that name the coupling", "program": "dft", "known_error": "In our tests on 25 oxides of early transition metals to which it gave 2 to 4 eV, HSE06 missed the measured gap, mostly an edge of absorption, by 0.4 eV on average, and was usually too wide."}, "notes": ["HSE06's band edges were sought on its k-mesh, at points where the ground state's bands lie at or near their edges, and where its own levels pointed to a narrower gap. So a place that symmetry doesn't fix is usually taken from those bands, and is only rough.", "Coordinates of k are in the reciprocal axes of the conventional cell."], "structure": {"cell": {"a": 3.638, "b": 6.181, "c": 5.799}, "sites": [["Y", "2a", 0, 0.1532, 0], ["Nb", "2b", 0.5, 0.3225, 0.4561], ["O", "2b", 0.5, 0.0998, 0.7196], ["N", "2a", 0, 0.2108, 0.3944], ["N", "2b", 0.5, 0.4032, 0.0999]], "relaxed_in": "r²SCAN", "starting_structure": "a calculated one from the Open Quantum Materials Database"}, "values": {"band_gap_eV": 3.22, "gap_type": "indirect", "valence_top_at": "zone-boundary point k = (0.5, 0.5, 0.5)", "conduction_bottom_at": "near k = (0.14, 0.45, 0)", "least_direct_gap_eV": 3.3, "least_direct_gap_at": "near k = (0.17, 0.2, 0)", "band_gap_with_spin_orbit_eV": 3.2}, "ground_state": {"method": "r²SCAN", "program": "dft", "energy_above_hull_meV_per_atom": 64, "band_gap_eV": 2.44, "magnetic_order": "none"}, "notes_on_the_results": {"notes": ["The gap with spin–orbit coupling is HSE06's, less the 0.02 eV that the coupling takes from the gap in r²SCAN on this structure."]}, "run_times": {"this_property": ["HSE06 single point with band energies (10 atoms, 64 k-points, bands at 6 k-points): 27 s on 16 vCPUs (Intel Xeon).", "r²SCAN+SOC single point with band energies (10 atoms, 72 k-points, with a search for the band edges over many further k-points): 21 s on 16 vCPUs (Intel Xeon).", "Together these used 13 vCPU-minutes.", "Of these, the runs added for a study of the band edges with spin–orbit coupling (methods run: r²SCAN+SOC) used 5.6 vCPU-minutes.", "A calculation may also rest on runs that weren't added for it."]}}